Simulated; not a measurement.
{"formula": "Ti3TaN", "space_group": "C2/m", "property": "Bader charges", "method": {"name": "r²SCAN, with Bader's analysis of the density", "program": "our DFT code", "known_error": "In our tests on over 100 crystals, our DFT code's and VASP's mean charges of an element differed by 0.01 e in the median, and by about 0.3 e at most, in perchlorates, where our DFT code's match a calculation with all the electrons."}, "notes": ["Sites are numbered by element in the order of the structure's list, and are given only where an element's atoms differ by 0.05 e or more.", "A Bader charge is not an oxidation state: in a salt it's usually smaller, and in an alloy it also counts how the atoms share the space.", "Our own script averages the atoms' charges, and gives any maximum of the density on a bond between two like atoms of a non-metal or metalloid to those atoms.", "Electrons between the atoms, as in an electride, count as an atom's unless the density has a maximum there.", "The values leave out spin–orbit coupling."], "values": {"mean_charges_e": {"Ti": 1.08, "Ta": -1.21, "N": -2.04}, "charges_of_unlike_sites_e": {"Ti1": 1.14, "Ti2": 0.97, "Ti3": 1.14}, "mean_basin_volumes_Å3": {"Ti": 12.0, "Ta": 25.7, "N": 11.8}}, "structure": {"cell": {"a": 9.691, "b": 4.137, "c": 8.114, "beta": 115.57}, "sites": [["Ti", "4i", 0.1108, 0, 0.1832], ["Ti", "4i", 0.1214, 0, 0.678], ["Ti", "4i", 0.3603, 0, 0.0619], ["Ta", "4i", 0.3634, 0, 0.5464], ["N", "4i", 0.1237, 0, 0.9366]], "relaxed_in": "r²SCAN", "starting_structure": "a calculated one from the Alexandria database"}, "ground_state": {"method": "r²SCAN", "program": "our DFT code", "energy_above_hull_meV_per_atom": 82, "magnetic_order": "none"}, "run_times": {"this_property": ["Our DFT code, r²SCAN single point with Bader charges (10 atoms, 576 k-points): 22 s on 16 vCPUs (AMD EPYC)."]}}